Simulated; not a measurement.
{"material": "amorphous Ti₂₂Te₇₈ oxide", "nominal_atomic_percent": {"O": 66.67, "Te": 26.0, "Ti": 7.33}, "how_its_cells_were_made": "The learned potential PET-MAD-S 1.6 cooled 6 melts of about 100 atoms (starting temperature 2800 to 3200 K) at 62 to 70 K/ps, with its pressure corrected to DFT's, to 45% of their starting temperature, and then to 300 K in a few ps. VASP, in r²SCAN+rVV10 without spin, then relaxed each glass's atoms and volume at 0 K. Springs kept the hot anions from pairing. So fast a quench leaves more disorder than a real glass has, and the composition may really crystallise or unmix.", "cell": "Number 5 of 6. One cell's values scatter about the glass's.", "atoms_in_the_cell": {"O": 68, "Te": 26, "Ti": 8}, "structure": {"method": "A learned potential's quench, last relaxed in r²SCAN+rVV10 by our DFT code.", "cubic_cell_side_angstrom": 11.481, "positions_angstrom": {"O": [[3.26, 0.42, 5.38], [3.36, 10.88, 2.79], [4.63, 9.52, 9.08], [3.08, 0.52, 8.42], [8.03, 8.19, 5.94], [11.12, 10.66, 4.58], [2.78, 7.33, 7.93], [9.37, 5.24, 10.95], [7.0, 6.2, 10.55], [7.32, 1.78, 7.48], [8.12, 5.78, 7.33], [5.76, 1.99, 0.84], [0.95, 8.0, 5.14], [7.2, 10.13, 8.28], [7.54, 3.65, 9.34], [6.22, 8.62, 11.35], [4.1, 10.32, 0.23], [5.26, 6.86, 3.01], [0.54, 5.28, 5.08], [0.8, 2.17, 5.98], [3.41, 2.7, 7.04], [10.84, 9.92, 9.52], [5.69, 9.13, 4.91], [9.92, 8.16, 3.86], [8.0, 8.8, 1.8], [2.03, 8.4, 10.36], [0.11, 4.38, 9.42], [9.95, 2.85, 7.61], [3.86, 8.03, 1.24], [4.12, 4.84, 8.17], [0.29, 7.45, 8.82], [10.47, 8.25, 1.12], [2.94, 1.07, 0.25], [10.41, 2.2, 1.71], [7.32, 3.81, 3.86], [0.43, 1.77, 10.93], [2.92, 3.86, 4.85], [8.28, 10.28, 3.98], [1.16, 3.6, 2.74], [10.08, 3.15, 4.11], [3.24, 8.37, 3.92], [1.02, 1.94, 8.41], [9.64, 10.19, 6.99], [0.14, 6.32, 2.8], [0.83, 9.27, 2.7], [5.25, 4.13, 10.75], [5.75, 7.25, 7.22], [4.07, 6.96, 10.33], [3.81, 6.1, 5.71], [5.74, 1.35, 5.18], [2.94, 5.49, 1.27], [5.92, 0.15, 2.84], [0.35, 6.15, 11.41], [5.89, 3.88, 6.13], [9.45, 2.55, 10.7], [1.06, 0.69, 2.09], [0.85, 11.14, 6.94], [8.2, 0.85, 1.18], [9.22, 5.73, 4.56], [8.96, 8.11, 8.83], [1.57, 10.94, 10.2], [10.41, 7.08, 6.54], [3.04, 2.93, 9.94], [8.46, 9.91, 10.76], [9.13, 0.51, 9.16], [3.86, 2.1, 2.94], [5.92, 0.57, 9.97], [5.16, 4.31, 2.11]], "Te": [[6.48, 0.2, 0.98], [4.7, 6.07, 1.22], [4.77, 8.73, 2.86], [2.34, 6.58, 9.65], [1.92, 5.08, 3.8], [7.43, 4.49, 11.03], [1.07, 9.53, 8.96], [0.17, 1.98, 3.21], [1.58, 9.59, 4.38], [4.69, 3.27, 9.12], [0.69, 7.46, 1.38], [10.23, 1.07, 0.1], [10.03, 6.66, 8.34], [8.98, 4.4, 3.25], [5.54, 11.1, 8.46], [0.3, 3.37, 7.43], [7.31, 9.9, 5.54], [10.66, 0.07, 6.17], [7.13, 2.5, 5.63], [2.38, 10.94, 1.09], [4.14, 2.96, 1.22], [9.63, 9.51, 2.63], [11.04, 4.36, 11.19], [7.13, 6.47, 5.98], [4.03, 7.74, 6.55], [8.08, 8.17, 11.38]], "Ti": [[9.01, 10.11, 8.91], [8.62, 2.2, 8.74], [2.01, 1.29, 9.97], [10.89, 6.87, 4.82], [4.05, 4.21, 6.29], [4.42, 0.7, 3.86], [4.49, 8.8, 10.82], [2.37, 1.1, 6.84]]}}, "density": {"method": "The volume that VASP's r²SCAN+rVV10 gave after the learned potential's quench.", "known_error": "It was 4% from the measured density (root mean square) in 45 oxide glasses and dense films.", "g_per_cm3": 5.25}, "thermal_conductivity": {"method": "Calculated by the harmonic theory of Allen and Feldman, in r²SCAN+rVV10 without spin, by our plane-wave PAW DFT code. That relaxed the cell's atoms again at its volume, to 0.003 eV/Å, and found its force constants by perturbation theory, at 500 eV and Γ. They were interpolated to 4×4×4 wavevectors, with the long-ranged forces of the Born charges. A mode's diffusivity sums its couplings to the others by the heat flux, and we gave that sum's delta function a Gaussian's standard deviation of 0.95 meV, which is four spacings of the lower half of the modes. The modes have Bose–Einstein statistics, and the structure is frozen at every temperature. Anharmonicity, the long free paths of sound waves, any electrons' heat and a film's interfaces are left out.", "known_error": "It usually reads low, and it failed its check on films. For about 55 bulk oxide glasses at room temperature, it gave a median 0.8 of the measured value, and 0.65 to 1.1 for eight in ten. About a quarter of those were measured as diffusivities, which we multiplied by our own heat capacities. For 19 oxide and nitride films the median was 0.8 too, but that range was 0.5 to 1.6, and it predicted the changes between one laboratory's films no better than assuming none. In–Zn and In–Ga–Zn oxides read 0.45 to 0.75, and no oxide of Hf or Zr could be checked. Other temperatures are nearly unchecked, and the cold values can be much lower still, as Si₃N₄'s was at 100 K.", "at_300_k_w_per_m_k": 0.597, "along_x_y_and_z_at_300_k_w_per_m_k": [0.65, 0.566, 0.575], "by_temperature_w_per_m_k": {"100 K": 0.318, "150 K": 0.424, "200 K": 0.5, "250 K": 0.556, "300 K": 0.597, "400 K": 0.65, "500 K": 0.681, "600 K": 0.7}}, "dielectric_response": {"method": "Perturbation theory in r²SCAN+rVV10 by our DFT code, on a shifted 2×2×2 mesh, with the ions' part from the harmonic modes at Γ. One soft mode can dominate that part in a cell.", "known_error": "These weren't themselves checked against measurements. In 356 oxide cells both constants were a median 2% above those of a method in VASP, whose static constant erred by about 25% against measured oxides. That one was 1.6 to 1.8 times too high for five of nine films with much La or Zr, and only 0.4 to 0.6 of the four highest measured constants, those of Nb₂O₅, SrTa₂O₆, LaLuO₃ and a bismuth borate.", "electronic_dielectric_constant": 4.91, "static_dielectric_constant": 29.7, "mean_born_charges_e": {"O": -2.39, "Te": 4.53, "Ti": 5.58}}, "run_times": ["r²SCAN+rVV10 relaxation, perturbation theory with a field and Allen–Feldman sums in our DFT code (102 atoms): 753 s on 16 vCPUs (AMD EPYC)."]}